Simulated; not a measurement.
{"material": "A free film of polar orthorhombic (Pca2₁) HfO2 with (100) faces, 6 layers of cations thick, in a 1×2 cell, at its crystal's own lattice, bare, doped with 1 × (1 Zr for Hf) in the cell", "series": ["A free film of polar orthorhombic (Pca2₁) HfO2 with (100) faces, 6 layers of cations thick, in a 1×2 cell, at its crystal's own lattice, bare, doped with 1 × (a dopant's neutral group) in the cell. What changes is the dopant.", "A free film of HfO2, 6 layers of cations thick, with 4 in each, at its crystal's own lattice, doped with 1 × (1 Zr for Hf) in the cell. What changes is the phase and its face."], "method": "Plane-wave PAW DFT in VASP 6.6.1, with static nuclei and a 600 eV cutoff, on a neutral periodic film of Hf23ZrO48 with 14 Å of vacuum and a dipole correction. It was cut from the crystal's r²SCAN+rVV10 structure (indexed on a cell of 5.225, 5.015 and 5.038 Å at 90.0°, 90.0° and 90.0°), with a face of 5.015 × 10.076 Å at 90.0°. Energies are on a 2×1 k-mesh that is shifted off Γ. Levels are on a 2×1 one with Γ, which can miss a band's edge, and so are HSE06's energies, as differences from r²SCAN+rVV10's. One-shot HSE06 is HSE06's energy and levels on r²SCAN+rVV10's orbitals, without self-consistency. There is no vibrational energy, substrate or electrode. The cell has 24 cation sites, 4 in each layer, so the dopants aren't dilute. At each depth the learned potential PET-MAD, with an electrostatic term of ours, searched their sites and surroundings, from the undoped film's r²SCAN+rVV10 structure. The dopants stay in the named layers of cations, or for an anion beside them, and anything that only balances their charge may lie about a layer further. The middle is only 2 layers under a face's, so it isn't the bulk. It is both central layers, which dopants may share, so the sign of the vacuum's step there can depend on which the search took. r²SCAN+rVV10 relaxed the lowest few, with every atom free and steps from PET-MAD, and the other functionals' values are single points on the lowest that keeps the phase, or failing that the lowest. For the solution energy the undoped film takes up 1 cation of monoclinic ZrO2 and gives off 1 cation of monoclinic HfO2. By our own mark, a doped film keeps its phase if the bonds of the half of its cations that lie furthest from the dopants are, as vectors, within 0.16 Å of the undoped film's on average.", "known_errors": ["r²SCAN+rVV10's segregation energies, against 4 estimated from annealed surfaces (Y in ZrO2 and Al2O3, Ca in MgO and Mg in Al2O3): 143% off on average (our mark is 50%), and 3 are too large in size; 4 of 4 have the right sign. This missed our marks. Their trends across dopants, and the solution energies, are unchecked.", "The crystals' ionisation energies in HSE06, one-shot or self-consistent, against 9 from photoemission on oxides and GaN: 7% off on average (our mark is 10%), and 3 are too large in size; the changes between them are 71% off (mark 50%), and 24 of 27 go the right way. This missed our marks.", "A search with twice the effort, from another seed, found a lower form, by over 0.05 eV a cell, in 3 of 35 of the dopants' depths that keep their phase. The largest gain was 1.05 eV a cell, or 70% of their mean solution energy.", "In PBEsol, Quantum ESPRESSO's energies for each area differ from VASP's by 1.1% on average, in 82 of our bare films.", "On average over the 348 of our bare HfO2 films that had both, one-shot HSE06 differs from self-consistent HSE06 by 0.3% in the energy for each area, +0.05 eV (+0.6%) in the ionisation energy and +0.13 eV (+2.5%) in the gap.", "Another code, our DFT code, with its own PAW files, puts the polar, antipolar and tetragonal crystals' r²SCAN+rVV10 energies over the monoclinic's within 2.1 meV per cation of VASP's, and within 3.5%.", "A dopant's own empty level may be further off. One-shot gaps are wider than self-consistent ones by 10% in TiO2, 32% in CeO2, and within 5% of them in our other compounds that had both.", "A doped film often has several nearly tied forms, and which is lowest can change the vacuum's step by 1 eV, or as much as its whole size."], "thickness_at_the_crystal's_density_nm": 1.57, "segregation_energy_eV_per_Zr": {"about": "The film's energy with the dopants there, over that with them in its middle.", "in the top layer": {"r²SCAN+rVV10": -0.15, "r²SCAN": -0.139, "PBEsol": -0.118, "LDA": -0.106, "one-shot HSE06": -0.107, "methods_agree_on_the_sign": "yes"}, "in the second layer": {"r²SCAN+rVV10": -0.019, "r²SCAN": -0.014, "PBEsol": -0.015, "LDA": -0.022, "one-shot HSE06": -0.008, "methods_agree_on_the_sign": "too close to tell"}}, "about_the_edges": "Against the vacuum beside each face. The film's own edges are its last filled and first empty levels, wherever in the film they lie.", "the_undoped_film's_own_edges_eV": {"r²SCAN+rVV10": {"top": {"ionisation_energy": 7.66, "electron_affinity": 3.38}, "bottom": {"ionisation_energy": 7.66, "electron_affinity": 3.38}, "gap": 4.29}, "one-shot HSE06": {"top": {"ionisation_energy": 8.44, "electron_affinity": 2.91}, "bottom": {"ionisation_energy": 8.43, "electron_affinity": 2.9}, "gap": 5.53}}, "about_the_sites": "Coordinations are Hoppe's effective ones, with their weighted bond lengths, and charges are Bader's.", "with_the_dopants": {"in the top layer": {"search": "PET-MAD relaxed 180 starts, of which 0 left the phase, and r²SCAN+rVV10 relaxed 2. Of PET-MAD's starts, 6 came from the forms that like dopants or hosts take. The others ended +0.05 eV from this one.", "r²SCAN+rVV10_change_in_the_bonds_far_from_them_A": 0.01, "that_change_in_each_layer_from_the_top_A": [0.02, 0.01, 0.01, 0.01, 0.01, 0.0], "solution_energy_eV_per_Zr": {"r²SCAN+rVV10": -0.168, "r²SCAN": -0.16, "PBEsol": -0.131, "LDA": -0.121, "one-shot HSE06": -0.131, "methods_agree_on_the_sign": "yes"}, "change_from_the_undoped_film_in_the_top's_vacuum_over_the_bottom's_eV": {"r²SCAN+rVV10": -0.06, "r²SCAN": -0.06, "PBEsol": -0.05, "LDA": -0.05}, "the_film's_own_edges_eV": {"r²SCAN+rVV10": {"top": {"ionisation_energy": 7.62, "electron_affinity": 3.42}, "bottom": {"ionisation_energy": 7.67, "electron_affinity": 3.47}, "gap": 4.2}, "one-shot HSE06": {"top": {"ionisation_energy": 8.39, "electron_affinity": 2.95}, "bottom": {"ionisation_energy": 8.44, "electron_affinity": 3.01}, "gap": 5.44}}, "r²SCAN+rVV10_sites": [{"what": "Zr", "depth_under_the_top_layer_A": -0.12, "coordination": 4.3, "bond_A": 2.025, "bader_charge_e": 2.59}]}, "in the second layer": {"search": "PET-MAD relaxed 180 starts, of which 0 left the phase, and r²SCAN+rVV10 relaxed 2. Of PET-MAD's starts, 6 came from the forms that like dopants or hosts take. The others ended +0.01 eV from this one.", "r²SCAN+rVV10_change_in_the_bonds_far_from_them_A": 0.01, "that_change_in_each_layer_from_the_top_A": [0.01, 0.02, 0.01, 0.0, 0.01, 0.0], "solution_energy_eV_per_Zr": {"r²SCAN+rVV10": -0.037, "r²SCAN": -0.036, "PBEsol": -0.028, "LDA": -0.037, "one-shot HSE06": -0.032, "methods_agree_on_the_sign": "too close to tell"}, "change_from_the_undoped_film_in_the_top's_vacuum_over_the_bottom's_eV": {"r²SCAN+rVV10": -0.04, "r²SCAN": -0.04, "PBEsol": -0.04, "LDA": -0.04}, "the_film's_own_edges_eV": {"r²SCAN+rVV10": {"top": {"ionisation_energy": 7.63, "electron_affinity": 3.37}, "bottom": {"ionisation_energy": 7.67, "electron_affinity": 3.4}, "gap": 4.27}, "one-shot HSE06": {"top": {"ionisation_energy": 8.41, "electron_affinity": 2.89}, "bottom": {"ionisation_energy": 8.44, "electron_affinity": 2.93}, "gap": 5.52}}, "r²SCAN+rVV10_sites": [{"what": "Zr", "depth_under_the_top_layer_A": 2.78, "coordination": 6.1, "bond_A": 2.119, "bader_charge_e": 2.67}]}, "in the middle": {"search": "PET-MAD relaxed 179 starts, of which 2 left the phase, and r²SCAN+rVV10 relaxed 1. Of PET-MAD's starts, 5 came from the forms that like dopants or hosts take.", "r²SCAN+rVV10_change_in_the_bonds_far_from_them_A": 0.01, "that_change_in_each_layer_from_the_top_A": [0.01, 0.01, 0.01, 0.01, 0.01, 0.0], "solution_energy_eV_per_Zr": {"r²SCAN+rVV10": -0.018, "r²SCAN": -0.022, "PBEsol": -0.012, "LDA": -0.015, "one-shot HSE06": -0.023, "methods_agree_on_the_sign": "too close to tell"}, "change_from_the_undoped_film_in_the_top's_vacuum_over_the_bottom's_eV": {"r²SCAN+rVV10": -0.03, "r²SCAN": -0.03, "PBEsol": -0.03, "LDA": -0.03}, "the_film's_own_edges_eV": {"r²SCAN+rVV10": {"top": {"ionisation_energy": 7.65, "electron_affinity": 3.37}, "bottom": {"ionisation_energy": 7.67, "electron_affinity": 3.39}, "gap": 4.28}, "one-shot HSE06": {"top": {"ionisation_energy": 8.42, "electron_affinity": 2.89}, "bottom": {"ionisation_energy": 8.44, "electron_affinity": 2.91}, "gap": 5.53}}, "r²SCAN+rVV10_sites": [{"what": "Zr", "depth_under_the_top_layer_A": 5.44, "coordination": 6.5, "bond_A": 2.133, "bader_charge_e": 2.68}]}}, "r²SCAN+rVV10_structure_with_the_dopants_in_the_top_layer": {"cell_A": [[5.015, 0.0, 0.0], [0.0, 10.076, 0.0], [0.0, 0.0, 29.3]], "fractional_positions": {"O": "0.4965 0.4910 0.7603; 0.4922 0.9923 0.7601; 0.0003 0.7607 0.7544; 0.0068 0.2597 0.7538; 0.9575 0.5299 0.6986; 0.9552 0.0306 0.6983; 0.4803 0.7446 0.6904; 0.4809 0.2440 0.6903; 0.4755 0.9960 0.6717; 0.4802 0.4945 0.6716; 0.9511 0.7878 0.6611; 0.9519 0.2873 0.6609; 0.0621 0.5446 0.6092; 0.0615 0.0441 0.6090; 0.5327 0.7467 0.5962; 0.5328 0.2468 0.5961; 0.5351 0.9974 0.5839; 0.5351 0.4975 0.5839; 0.0631 0.7964 0.5698; 0.0634 0.2966 0.5697; 0.9373 0.5477 0.5199; 0.9371 0.0477 0.5198; 0.4663 0.7476 0.5051; 0.4662 0.2476 0.5050; 0.4663 0.9976 0.4947; 0.4664 0.4976 0.4947; 0.9372 0.7977 0.4800; 0.9372 0.2977 0.4799; 0.0634 0.5466 0.4301; 0.0634 0.0466 0.4301; 0.5352 0.7474 0.4158; 0.5353 0.2474 0.4158; 0.5326 0.9967 0.4036; 0.5326 0.4967 0.4036; 0.0617 0.7943 0.3908; 0.0618 0.2943 0.3907; 0.9512 0.0375 0.3389; 0.9513 0.5375 0.3389; 0.4769 0.7457 0.3280; 0.4768 0.2457 0.3280; 0.4811 0.9943 0.3093; 0.4812 0.4942 0.3093; 0.9573 0.7798 0.3014; 0.9573 0.2798 0.3014; 0.0068 0.0091 0.2461; 0.0069 0.5091 0.2461; 0.4956 0.7419 0.2397; 0.4956 0.2419 0.2397", "Zr": "0.2570 0.6200 0.7294", "Hf": "0.2572 0.1197 0.7281; 0.7397 0.8770 0.7220; 0.7425 0.3754 0.7219; 0.7387 0.6218 0.6402; 0.7383 0.1216 0.6400; 0.2623 0.8731 0.6294; 0.2632 0.3736 0.6294; 0.2666 0.1220 0.5502; 0.2668 0.6220 0.5502; 0.7360 0.8728 0.5393; 0.7360 0.3727 0.5392; 0.7362 0.6228 0.4605; 0.7361 0.1227 0.4605; 0.2668 0.8720 0.4495; 0.2668 0.3720 0.4495; 0.2626 0.6234 0.3703; 0.2627 0.1234 0.3703; 0.7387 0.8716 0.3597; 0.7387 0.3716 0.3597; 0.7429 0.6257 0.2776; 0.7428 0.1257 0.2776; 0.2590 0.8690 0.2715; 0.2590 0.3690 0.2715"}}, "run_times": ["a crystal's r²SCAN+rVV10 relaxation in VASP, with steps from PET-MAD (12 atoms): 430 s on 8 vCPUs (AMD EPYC).", "a search of the faces with the learned potential PET-MAD, 4 runs (36 to 72 atoms): 100 to 260 s each on 16 vCPUs (AMD EPYC, Intel Xeon).", "a film's r²SCAN+rVV10 relaxation in VASP, with steps from PET-MAD, 9 runs (36 to 72 atoms): 788 to 1,620 s each on 16 vCPUs (AMD EPYC, Intel Xeon).", "a search of the dopants' sites with the learned potential PET-MAD, 6 runs (72 atoms): 121 to 188 s each on 32 vCPUs (AMD EPYC, Intel Xeon).", "a search of the dopants' sites with the learned potential PET-MAD, 3 runs (72 atoms): 77 to 88 s each on 8 vCPUs (AMD EPYC, Intel Xeon).", "a film's single points in VASP, in r²SCAN+rVV10, r²SCAN, PBEsol and the LDA, with Bader's charges by critic2, 4 runs (72 atoms): 1,301 to 2,019 s each on 16 vCPUs (AMD EPYC, Intel Xeon).", "a film's one-shot HSE06 single point in VASP, after one in r²SCAN+rVV10, 4 runs (72 atoms): 835 to 1,057 s each on 16 vCPUs (AMD EPYC, Intel Xeon).", "a crystal's single points in VASP, in r²SCAN+rVV10, r²SCAN, PBEsol and the LDA, with Bader's charges by critic2 (24 atoms): 468 s on 8 vCPUs (AMD EPYC).", "a crystal's one-shot HSE06 single point in VASP, after one in r²SCAN+rVV10, 3 runs (12 to 24 atoms): 135 to 284 s each on 8 vCPUs (AMD EPYC).", "a crystal's r²SCAN+rVV10 relaxation in VASP, with steps from PET-MAD, 2 runs (12 atoms): 274 to 473 s each on 16 vCPUs (AMD EPYC).", "a crystal's single points in VASP, in r²SCAN+rVV10, r²SCAN, PBEsol and the LDA, with Bader's charges by critic2, 2 runs (12 atoms): 176 to 179 s each on 16 vCPUs (AMD EPYC)."]}